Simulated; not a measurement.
{"formula": "BaRhAg2In4", "space_group": "R-3m", "property": "electric field gradients and quadrupole couplings", "method": {"name": "r²SCAN", "program": "dft", "known_error": "In our tests on 74 crystals, 83 quadrupole couplings of various elements lay typically 10% from the measured ones, and within 25% four times in five, though small ones can be far off."}, "notes": ["The gradients are for atoms at rest. Vzz is the tensor's principal value of largest size. A coupling is the size of eQVzz/h, for the isotope's tabulated quadrupole moment Q (Stone, IAEA, INDC(NDS)-0833, 2021). A site's number counts its element's sites in the structure's order.", "Spin–orbit coupling is left out, which can move the gradients at and beside In. In our tests it moved some heavy elements' by next to nothing, and Bi's in Bi₂Se₃ by over half."], "caution": "Some of these results are doubtful; see the notes after them.", "values": {"sites": {"Ba": {"Vzz_1e21_V_per_m2": -0.04}, "Rh": {"Vzz_1e21_V_per_m2": -0.65, "asymmetry": 0.0}, "Ag": {"Vzz_1e21_V_per_m2": -0.18, "asymmetry": 0.0}, "In1": {"Vzz_1e21_V_per_m2": 11.6, "asymmetry": 0.0, "Vzz_axis": "along c (towards a neighbouring Ag)", "isotope": "115In", "quadrupole_coupling_size_MHz": 216, "highest_NQR_line_MHz": 36.0}, "In2": {"Vzz_1e21_V_per_m2": -10.2, "asymmetry": 0.0, "Vzz_axis": "along c (towards a neighbouring Rh)", "isotope": "115In", "quadrupole_coupling_size_MHz": 190, "highest_NQR_line_MHz": 31.7}}}, "structure": {"cell": {"a": 4.648, "c": 31.235}, "sites": [["Ba", "3a", 0, 0, 0], ["Rh", "3b", 0, 0, 0.5], ["Ag", "6c", 0, 0, 0.2325], ["In", "6c", 0, 0, 0.1378], ["In", "6c", 0, 0, 0.4088]], "relaxed_in": "r²SCAN", "starting_structure": "a calculated one from the Alexandria database"}, "ground_state": {"method": "r²SCAN", "program": "dft", "energy_above_hull_meV_per_atom": 96, "magnetic_order": "none"}, "notes_on_the_results": {"notes": ["By Löwdin's projections, In1's p orbital along the axis of Vzz holds 0.64 electrons, and the two across it 0.76 each on average; In2's p orbital along the axis of Vzz holds 0.83 electrons, and the two across it 0.71 each on average. These counts move charge from anions to cations, so they compare only between sites with like neighbours, and to about 0.03 electron. In our tests an imbalance of under 0.2 electron followed the gradient poorly.", "At Ba, Rh and Ag, a coarser mesh of k-points may change the gradient by up to a quarter, or by 0.04 × 10²¹ V/m² where it is small.", "At Ba the asymmetry comes out as 0.00, and 137Ba's coupling and highest NQR line as 0.222 and 0.111 MHz. Only Vzz is given as a value, and it shows only that the gradient is near zero, since in a metal so small a one may be mostly the k-mesh's noise."]}, "run_times": {"this_property": ["r²SCAN single point with electric field gradients (8 atoms, 2,700 k-points): 11 s on 16 vCPUs (AMD EPYC).", "r²SCAN single point with electric field gradients (8 atoms, 968 k-points): 49 s on 4 vCPUs (Intel Xeon).", "r²SCAN single point (8 atoms, 578 k-points): 45 s on 4 vCPUs (Intel Xeon).", "Together these used 9.2 vCPU-minutes."]}}